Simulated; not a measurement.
{"formula": "Ca2MgAu3Ga4", "space_group": "P-4m2", "property": "orbital make-up of the electronic states", "method": {"name": "r²SCAN, with Löwdin's projections of the states", "program": "our DFT code", "known_error": "In our tests on 61 crystals, our DFT code and VASP agreed within 0.05 eV on a centre and 1 point on a share nine times in ten, but another choice of orbitals often changes a share by 10 to 60% of itself, and typically moves a centre by 0.1 eV, or by 0.3 for an early metal's d and 0.7 for a metal's p."}, "notes": ["Our DFT code projects the states on free atoms' orbitals, made orthogonal by Löwdin's method, and our own script averages over energy, so counts and shares are approximate.", "A shell's centre is the mean energy of the middle 80% of its filled states, over all its element's atoms, and its marks are the means around their 10% and 90% points. Its count includes its share of the bonds, so a formally empty shell has one too.", "Energies are from the Fermi level, and states are counted down to −12 eV, or −17 for Ga 4s and Ga 4p. A shell may have gaps between its marks, so its centre is a mean and needn't be a level. Weight in a distant band can pull a mark far out, and the centre too.", "Densities of states are of both spins, and are converged to about 5%, except beside narrow peaks and in dips. Those at the Fermi level are averaged over about 0.1 eV, so beside a steep edge they take in its tail.", "The rest of the states lies in shells that aren't named, such as most elements' outer s, or in no orbital, as between the atoms. Most metals' empty p shells aren't projected on, so their neighbours' counts and shares take in part of that weight.", "The empty d shell of Ca is projected on for the shares, and not for the counts.", "The d shell of Ca is wide enough to take in part of the neighbours' states, so its weight at the Fermi level can be too high.", "These states are calculated without spin–orbit coupling, which would split Au 5d."], "structure": {"cell": {"a": 4.199, "c": 11.558}, "sites": [["Ca", "2g", 0, 0.5, 0.2561], ["Mg", "1a", 0, 0, 0], ["Au", "1b", 0.5, 0.5, 0], ["Au", "2g", 0, 0.5, 0.6358], ["Ga", "1c", 0.5, 0.5, 0.5], ["Ga", "1d", 0, 0, 0.5], ["Ga", "2g", 0, 0.5, 0.8535]], "relaxed_in": "r²SCAN", "starting_structure": "a calculated one from the Alexandria database"}, "values": {"filled_shells": {"Au 5d": {"electrons_per_atom": 9.6, "centre_eV": -5.19, "lower_mark_eV": -6.2, "upper_mark_eV": -4.0}, "Ga 4s": {"electrons_per_atom": 1.4, "centre_eV": -6.38, "lower_mark_eV": -9.1, "upper_mark_eV": -1.7}, "Ga 4p": {"electrons_per_atom": 2.7, "centre_eV": -2.82, "lower_mark_eV": -6.8, "upper_mark_eV": -0.4}}, "states_at_the_fermi_level_per_eV_per_atom": 0.45, "mean_states_per_eV_per_atom_in_ranges_from_the_fermi_level": {"−1.5 to 0 eV": 0.42, "−0.3 to 0 eV": 0.46, "0 to 0.3 eV": 0.43, "0 to 1.5 eV": 0.32}, "shares_at_the_fermi_level_percent": {"Ga 4p": 58, "Ca 3d": 18, "Au 5d": 7, "Ga 4s": 5, "the rest": 12}, "states_at_the_fermi_level_per_eV_per_atom_of_its_element": {"Ca 3d": 0.41, "Au 5d": 0.11, "Ga 4s": 0.052, "Ga 4p": 0.65}}, "ground_state": {"method": "r²SCAN", "program": "our DFT code", "energy_above_hull_meV_per_atom": 66, "magnetic_order": "none"}, "notes_on_the_results": {"notes": ["Within 1.5 eV of the Fermi level the density of states, per eV and atom and averaged over about 0.1 eV, is highest (0.49) at −0.60 eV. It stays above half of that from −2.33 to +1.08 eV, which reaches beyond those 1.5 eV. Within 1.5 eV of the Fermi level it is lowest (0.16) at +1.30 eV."]}, "run_times": {"this_property": ["Our DFT code, r²SCAN single point with density of states, 2 runs (10 atoms, 243 k-points, 1,536-point k-mesh for the density of states): 32 to 36 s each on 16 vCPUs (AMD EPYC).", "Of these, the runs added for the analysis of the shells (methods run: r²SCAN) used 9.6 vCPU-minutes.", "Of these, the runs added for the analysis of the Fermi level (methods run: r²SCAN) used 8.5 vCPU-minutes.", "A calculation may also rest on runs that weren't added for it."]}}